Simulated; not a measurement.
{"what": "Modifying a surface, as before an etch: OH replaced by Cl, on α-cristobalite SiO₂(101) with 4.9 single silanols per nm²", "coverage": "2 exchanges in the cell, which is 1.2 per nm², or 1/2 for each (1×1) cell of the unreconstructed face", "series": "The coverage changes, through 1, 2, 4, 6 and 8 in the cell.", "method": "Plane-wave PAW DFT in our DFT code, with a smooth cutoff centred on 570 eV, a Γ-centred 2×2 mesh, a dipole correction, and Gaussian smearing of 0.02 eV, extrapolated to zero. Slabs and gases were relaxed in r²SCAN+rVV10. RPBE, rev-vdW-DF2 and HSE06 are single points on the r²SCAN+rVV10 structures and lattice, and of those only rev-vdW-DF2 has dispersion. The cell keeps the untreated lattice, so a modified layer can be strained. Energies have no zero-point, thermal or spin–orbit terms, and none is a barrier. Each slab's energy had a search for lower electronic states, spin-polarised ones included (a lighter one in HSE06). Each gas is the lowest of a few shapes, in each functional's own lowest spin, which needn't be the measured ground state.", "starting_surface": "H₁₆O₆₄Si₃₂, over 163.2 Å². The slab was cut from the bulk crystal, with two sheets of tetrahedra. Its lowest layers are held at the bulk's places, and their cut bonds are capped with H. Its top was annealed with the learned potential PET-MAD-S 1.6, and r²SCAN+rVV10 then chose among several forms.", "search": "Basin hopping with short anneals, on the learned potentials PET-MAD-XS and PET-MAD-S (1.6), which have no spin, tried 4,269 structures, with the added atoms on the surface, in its bonds and beneath it. The lowest structures with other added elements were also tried here, first on a learned potential. The structure shown was missed by this coverage's own search, and made from the lowest with another element in the added one's place. The surface's own atoms could move, but none was added or lost beyond the exchange, which fixes only the net composition. A structure didn't count if a molecule had come off (but for a hydride that hydrogen bonds hold), if two like added atoms had bonded, if one lay among the held atoms, or if it stood over 6 Å above the starting top. DFT calculated 11 of them and relaxed 11, with PET-MAD-S choosing the optimiser's steps. The lowest in this cell needn't be the real surface's form, nor one that it can reach.", "known_errors": "This surface's values haven't been checked against measurements. On elemental metals, r²SCAN+rVV10 overbound 14 measured adatoms by a mean 12% of their bonds (0.41 eV), and RPBE erred by 5%. Against nine measured enthalpies of reactions among main-group gases, the bare electronic energies were off by a mean 2% (0.16 eV) in r²SCAN+rVV10, 8% in RPBE, 5% in rev-vdW-DF2 and 2% in HSE06. Against four of tungsten's fluorides, which also lack spin–orbit coupling, r²SCAN+rVV10 overbound by a mean 7% (0.9 eV). Removal energies haven't been checked against measurements, and aren't etch rates. They can jump by several eV between coverages, with how well the hole heals. Of about 1,600 whose remaining atoms another calculation also reached, a fifth were over 10% lower with the rest in its lowest known form. RPBE's removal energies can be far below the others'. In one test each on Si, TiN and HfO₂, relaxing the slabs in RPBE at its own volume raised them by 1, 5 and 19% (up to 0.65 eV), which closed under a fifth of that difference. A second search, twice as hard and from another seed, ended over 0.05 eV a cell above or below the first in 3 of 78 plain overlayers, and in 33 of 76 rebuilt layers. Those 33 differed by a median 3% of the mean reaction energy (0.04 eV), and four by over 10%. On the same structures and one k-point, VASP differed from our DFT code by a mean 0.7% in both 173 reaction energies (0.01 eV) and 100 removal energies (0.03 eV).", "lowest_structure_in_r²SCAN+rVV10": "The added atoms lie on the surface, and break none of its back bonds.", "reaction_energies_eV (negative is downhill)": [{"reaction": "OH(surface) + HCl(g) → Cl(surface) + H₂O(g)", "mean_from_the_starting_surface": {"r²SCAN+rVV10": 0.18, "RPBE": 0.13, "rev-vdW-DF2": 0.17, "HSE06": 0.17}, "methods_on_its_sign": "they agree", "mean_from_1_to_2_in_the_cell": {"r²SCAN+rVV10": 0.19, "RPBE": 0.14, "rev-vdW-DF2": 0.18, "HSE06": 0.18}}, {"reaction": "OH(surface) + 1/2 Cl₂(g) → Cl(surface) + 1/2 O₂(g) + 1/2 H₂(g)", "mean_from_the_starting_surface": {"r²SCAN+rVV10": 1.7, "RPBE": 1.59, "rev-vdW-DF2": 1.74, "HSE06": 1.81}, "methods_on_its_sign": "they agree"}], "the_modified_layer": {"about": "All in r²SCAN+rVV10, as means over each group. For the surface's own atoms, two numbers are the values before and after the modification. Bonds are judged by distance. A back bond joins two of the starting surface's atoms, other than H and terminal groups, and counts as broken once it's 25% longer or another atom has gone into it. ICOHP (more negative for a stronger covalent bond, and not a bond energy) and the bond order ICOBI come from our DFT code's own, still provisional projection, and compare only between bonds of the same elements. Bader's charges are left out where their basins are in doubt. Löwdin's depend on the projection, and show only trends.", "added_atoms": [{"atoms": "2 Cl, bonded to 1 Si", "height_over_those_Å": 1.91, "Bader_charge_e": -0.79, "Löwdin_charge_e": -0.25, "Cl–Si": {"length_Å": 2.044, "ICOHP_eV": -7.88, "ICOBI": 0.87}}], "lowest_and_highest_added_atom_over_the_starting_top_Å": [-0.07, -0.07], "mean_distance_to_the_nearest_like_added_atom_Å": {"Cl": 8.33}, "the_surface's_atoms": [{"atoms": "2 Si, bonded to 1 Cl of the added atoms", "rise_Å": -0.04, "Bader_charge_e": [3.35, 3.3], "change_of_Löwdin_charge_e": -0.16, "back_bonds_an_atom": {"before": 3.0, "kept": 3.0}, "kept_back_bonds": {"to": "O", "length_Å": [1.617, 1.607], "ICOHP_eV": [-9.0, -8.97], "ICOBI": [0.752, 0.771]}}], "broken_back_bonds_in_the_cell": 0}, "levels_eV": {"about": "The edges are the highest filled and lowest empty levels on the mesh, from the vacuum over the top face. The whole slab's are often states of its untreated back, so the upper half's take only levels with a third or more of their weight above about the starting slab's middle, and can jump by 1 eV or more as a level crosses that share. They are a thin slab's, which may be surface states, and aren't the bulk's ionisation energy or electron affinity.", "edges": {"r²SCAN+rVV10": {"before": {"whole_slab": [-8.3, -1.58], "upper_half": [-8.31, -1.58]}, "after": {"whole_slab": [-8.33, -1.62], "upper_half": [-8.33, -1.62]}}, "HSE06": {"before": {"whole_slab": [-9.16, -1.4], "upper_half": [-9.19, -1.4]}, "after": {"whole_slab": [-9.22, -1.43], "upper_half": [-9.22, -1.43]}}}, "rise_of_the_vacuum_level_over_the_held_atoms'_potential": {"r²SCAN+rVV10": 0.17, "RPBE": 0.18, "rev-vdW-DF2": 0.16, "HSE06": 0.17}}, "other_structures": {"others_that_r²SCAN+rVV10_relaxed_to_within_0.01_to_0.2_eV_a_cell": 5, "some_with_other_sites_or_bonds (which needn't be the next lowest)": [{"r²SCAN+rVV10_energy_above_this_one_eV_a_cell": 1.38, "added_atoms": "2 Cl bonded to 1 Si. Broken bonds of the surface's own: 1."}]}, "structure": {"about": "Relaxed in r²SCAN+rVV10, in Cartesian Å, and without its 52 deepest atoms.", "cell": [[12.857, 0.0, 0.0], [-2.052, 12.692, 0.0], [0.0, 0.0, 28.0]], "added": ["Cl 1.29 11.28 10.25", "Cl 8.74 4.94 10.25"], "others": ["H 8.98 7.76 10.58", "H 3.57 1.42 10.58", "H 4.81 10.60 10.32", "H -0.59 4.26 10.32", "O 4.97 11.55 10.26", "O -0.43 5.20 10.26", "O 8.43 8.47 10.24", "O 3.02 2.12 10.24", "H 0.67 1.77 10.20", "H 6.08 8.12 10.20", "O -0.21 1.77 9.82", "O 5.19 8.11 9.82", "O 4.68 3.74 8.85", "O 10.08 10.08 8.85", "O 8.43 0.53 8.83", "O 0.97 6.88 8.83", "Si 5.11 12.22 8.80", "Si -0.29 5.87 8.80", "Si 3.40 2.76 8.79", "Si 8.80 9.10 8.79", "O 5.84 0.39 8.42", "O 11.25 6.74 8.42", "O 7.49 9.94 8.37", "O 2.09 3.60 8.37", "Si 12.48 1.09 8.35", "Si 5.02 7.43 8.35", "Si 1.21 10.56 8.34", "Si 8.67 4.22 8.34", "O 9.56 2.88 8.26", "O 2.10 9.23 8.26", "O -1.59 12.40 8.25", "O 5.86 6.05 8.25", "O 3.48 7.06 8.06", "O 10.94 0.72 8.06", "O -0.30 10.17 7.95", "O 7.16 3.82 7.95", "Si 9.45 1.32 7.87", "Si 2.00 7.66 7.87", "Si 11.09 10.84 7.85", "Si 5.69 4.50 7.85", "O 9.05 7.94 7.68", "O 3.65 1.60 7.68", "O 5.27 11.08 7.64", "O -0.14 4.74 7.64", "O 9.26 5.33 7.34", "O 1.80 11.68 7.34", "Si 10.07 6.74 7.32", "Si 4.66 0.40 7.32", "Si 0.91 3.56 7.27", "Si 6.31 9.91 7.27", "O 5.57 8.47 7.23", "O 0.17 2.12 7.23", "O 8.93 1.14 6.35", "O 1.48 7.48 6.34", "O 10.54 10.67 6.34", "O 5.14 4.32 6.34"]}, "run_times": ["r²SCAN+rVV10 relaxation of the starting surface in our DFT code, with other functionals' single points (112 atoms): 327 s on 16 vCPUs (AMD EPYC).", "r²SCAN+rVV10 relaxations of a gas in our DFT code, with other functionals' single points, 5 runs (2 to 3 atoms): 29 to 800 s each on 8 vCPUs (AMD EPYC).", "r²SCAN+rVV10 relaxations with the treatment undone, in our DFT code (112 atoms): 583 s on 16 vCPUs (AMD EPYC).", "HSE06 single points in our DFT code, from r²SCAN+rVV10's states, 2 runs (110 to 112 atoms): 36 to 44 s each on one H100.", "basin hopping on the learned potentials PET-MAD-XS and PET-MAD-S (1.6), 2 runs (110 atoms): 934 to 1,583 s each on 16 vCPUs (AMD EPYC).", "r²SCAN+rVV10 relaxations of a coverage's candidates in our DFT code, with other functionals' single points, 2 runs (110 atoms): 785 to 1,370 s each on 16 vCPUs (AMD EPYC, Intel Xeon 6975P-C).", "relaxations with a learned potential, and not DFT (110 atoms): 1 s on one shared H100.", "a look for atoms to remove, on the learned potential PET-MAD-S (1.6): 1 s on 16 vCPUs (AMD EPYC)."]}